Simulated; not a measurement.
{"conductor": "Ru (hcp)", "grain_boundary": "asymmetric 55° boundary (-11 7 4 1)/(-3 4 -1 -6)", "series": ["Asymmetric high-angle grain boundaries in Ru (hcp)"], "method_of_the_energies": "Plane-wave PAW DFT in our DFT code, at 0 K, without vibrations or spin–orbit coupling. The periodic cell has 248 atoms, and two boundaries about 15 Å apart, which an inversion makes alike. r²SCAN relaxed its atoms (to 0.015 eV/Å, on a coarser mesh, and without the program's test for saddles) and its third vector. The energies are single points on a mesh of 18 k-points in the whole zone, in a single layer along the normal, with a Gaussian smearing of 0.15 eV extrapolated to none, and with the search for lower electronic states on. Those in PBEsol and RPBE are on r²SCAN's structures, scaled evenly to each method's own bulk volume. The plane waves fade out smoothly around 450 eV in r²SCAN, 450 eV in PBEsol and 450 eV in RPBE. The boundary's energy is the excess over the perfect crystal, strained as each grain is, on the same k-points in the plane, so that much of their error cancels.", "method_of_the_resistance": "Landauer transmission at zero bias between two semi-infinite perfect crystals, from plane-wave PAW DFT in our DFT code, in r²SCAN, PBEsol and LAK (the meta-GGA of Lebeda, Aschebrock and Kümmel), all on one structure. The junction's potential comes from a slab of 372 atoms, with about 15 Å or more of each crystal, k-points that span 38 Å or more, a Gaussian smearing of 0.1 eV and no search for lower electronic states. Each crystal's potential comes from a bulk run of its own. The plane waves fade out smoothly around 450 eV in r²SCAN, 360 eV in PBEsol and 570 eV in LAK. The conductance per area, G, is averaged over the electrons' energies at 300 K, with the atoms at rest, and is summed over 50 inequivalent k-points in r²SCAN, on a fixed mesh of 12×8. With G₁ and G₂ the perfect crystals' ballistic conductances, the specific resistance is 1/G − (1/G₁ + 1/G₂)/2, a formula that takes the arriving electrons' directions to be randomised. 1 fΩ m² is 10⁻¹⁵ Ω m². The junction is one boundary of the periodic cell, cut midway to the next on each side, and not relaxed again. The program's second, refined self-consistent run was left out.", "structure_found_by": "Learned potentials only proposed the structures. 2 independent searches, and one more from their best, made 1,756 trials on the learned NEP89 and PET-MAD-XS, many with annealing, that varied the grains' slide and the boundary's number of atoms. The learned PET-MAD ranked the best. r²SCAN relaxed 5 candidates, and this is the lowest that ended soundly, as the relaxation's mesh ranked them. No larger repeat was tried, and the search kept the boundary to a layer about 10 Å thick.", "tests": "These tests began from our usual meshes, which have a single layer of k-points along the normal. We tested one randomly drawn high-angle boundary in each of nine conductors, in r²SCAN. Grains about 1.7 times as thick changed the energy by at most 3%. Outside MoSi2, they changed the resistance by 4% in Cu and by under 2% in the rest. In six, 18 Å of each crystal in place of 11, and a finer sum over k-points, each changed the resistance by under 1%. MoSi2's changed by 7% with a longer slab and by 2% with a finer sum. Searches twice as long, from other seeds, changed the energy by at most 1.9% for eight boundaries in elemental metals and eight in compounds, but two of their resistances by 5 and 9%. For one boundary each in CoAl, RhAl, IrAl, NiSi and NiSi2, 22 Å of each crystal in place of 15 changed the resistance by at most 0.4%, though a crystal's potential had strayed by up to 0.5 eV. On 15 ordered grain boundaries in 11 conductors, 25 Å of each crystal in the slab changed the resistance by at most 0.5%. As a second code, SIESTA with TBtrans repeated 21 of our smaller general boundaries and faults in PBEsol, on the same structures and by the same formula. Of those, 9 had guests, and all were drawn at random. Our DFT code's whole resistance differed from SIESTA's by a median 0.9%, and by at most 19%.", "lab_check": "This method missed its lab check. As a share of what measured polycrystals show for each boundary crossed, which is itself uncertain by up to twofold, the median resistance of three to five clean general boundaries was about 110% in Al, 30% in Cu and 30% in Ni. Against less certain measurements it was about 110% in Ag, 50% in Au and 90% in Mo. In Zn the search gave too few boundaries to compare. Earlier studies by this method missed too, as real boundaries in bulk metals resisted more than the calculated ones. These energies haven't been compared with measurements.", "geometry": {"chosen": "At random, from the boundaries with unlike planes on the two sides that fit a small periodic cell, are turned by over 15° and lie over 10° from a symmetric one. It stands for a general boundary, but isn't a draw from a real film's.", "lower grain": {"plane": "(-11 7 4 1)", "along_x": "[-1 -4 5 -3]"}, "upper grain": {"plane": "(-3 4 -1 -6)", "along_x": "[-1 -4 5 -3]"}, "disorientation_deg": 55, "that_smallest_equivalent_rotation's_axis_from_the_boundary's_normal_deg": 68, "largest_strain_of_either_grain_in_the_plane_percent": 0.58, "r²SCAN_lattice_constants_A": [2.704, 2.704, 4.262]}, "energy_J_m2": {"r²SCAN": 2.19, "PBEsol": 2.34, "RPBE": 2.0}, "resistance": {"r²SCAN": {"specific_resistance_fOhm_m2": 0.834, "conductance_per_fOhm_m2": 0.6838, "perfect_crystal's_ballistic_conductance_per_fOhm_m2": {"lower grain": 1.47, "upper grain": 1.74}, "percent_of_channels_reflected": {"lower grain": 53.5, "upper grain": 60.6}, "percent_that_must_reflect_for_want_of_a_channel_at_the_same_wavevector_of_this_cell": {"lower grain": 1.0, "upper grain": 16.0}, "change_in_the_resistance_on_every_other_k_point_percent": 0.1}, "PBEsol": {"specific_resistance_fOhm_m2": 0.836, "conductance_per_fOhm_m2": 0.6815, "perfect_crystal's_ballistic_conductance_per_fOhm_m2": {"lower grain": 1.46, "upper grain": 1.73}, "percent_of_channels_reflected": {"lower grain": 53.3, "upper grain": 60.6}, "percent_that_must_reflect_for_want_of_a_channel_at_the_same_wavevector_of_this_cell": {"lower grain": 1.0, "upper grain": 16.0}, "change_in_the_resistance_on_every_other_k_point_percent": 0.1}, "LAK": {"specific_resistance_fOhm_m2": 0.842, "conductance_per_fOhm_m2": 0.6811, "perfect_crystal's_ballistic_conductance_per_fOhm_m2": {"lower grain": 1.47, "upper grain": 1.74}, "percent_of_channels_reflected": {"lower grain": 53.8, "upper grain": 60.9}, "percent_that_must_reflect_for_want_of_a_channel_at_the_same_wavevector_of_this_cell": {"lower grain": 1.0, "upper grain": 16.0}, "change_in_the_resistance_on_every_other_k_point_percent": 0.2}}, "its_range_across_methods_as_percent_of_their_mean": 0.9, "resistivity_that_one_such_boundary_across_a_line_every_10_nm_would_add_uOhm_cm": {"r²SCAN": 8.34, "PBEsol": 8.36, "LAK": 8.42}, "resistance_over_that_of_a_wall_that_scatters_every_electron_at_random": {"r²SCAN": 1.3, "PBEsol": 1.3, "LAK": 1.3}, "copper_by_the_same_methods": {"of": "the mean of six asymmetric high-angle grain boundaries", "specific_resistance_fOhm_m2": {"r²SCAN": 0.185, "PBEsol": 0.184, "LAK": 0.19}, "this_one's_over_that": {"r²SCAN": 4.5, "PBEsol": 4.5, "LAK": 4.4}}, "another_form_of_this_boundary": {"about": "In r²SCAN, the next form, as the relaxation's mesh ranked them.", "energy_J_m2": 2.2, "specific_resistance_fOhm_m2": 0.835}, "the_boundary": {"about": "In r²SCAN, against the perfect crystal with as many atoms. An atom is disturbed if its dozen or so nearest neighbours lie, as a root mean square, over 0.26 Å from their places on either side.", "repeat's_area_A2": 112.0, "excess_volume_A3_per_A2": 0.3, "disturbed_atoms_per_nm2": 35.7, "thickness_of_their_layer_A": 5.9, "change_in_pairs_within_3.24_A_per_nm2": {"Ru–Ru": -17.4}, "shortest_distances_A": {"Ru–Ru": {"here": 2.38, "in_the_bulk": 2.64}}, "roomiest_hole's_distance_to_its_atoms_A": {"here": 2.15, "in_the_bulk": 1.89}}, "structure": {"repeat_in_the_plane_A": [[8.3278, 0.0, 0.0], [-2.6002, 13.4457, 0.0]], "lower_crystal": {"fills_the_heights_below_A": 0.0, "vectors_A": [[8.3278, 0.0, 0.0], [-2.6002, 13.4457, 0.0], [-2.1834, 3.6748, 0.242]], "atoms_A": [["Ru", 4.496, 1.365, 1.271], ["Ru", 3.843, 3.563, -0.061]]}, "atoms_between_A": [["Ru", 1.883, 9.883, 0.068], ["Ru", 1.664, 7.237, 0.185], ["Ru", 2.302, 0.111, 0.299], ["Ru", -0.524, 10.915, 0.434], ["Ru", 0.118, 3.786, 0.531], ["Ru", -0.101, 1.142, 0.655], ["Ru", 6.261, 7.463, 0.792], ["Ru", 6.037, 4.818, 0.883], ["Ru", 4.083, 11.137, 1.036], ["Ru", 3.849, 8.497, 1.157], ["Ru", 4.496, 1.365, 1.27], ["Ru", 1.673, 12.167, 1.401], ["Ru", 2.313, 5.042, 1.509], ["Ru", 2.086, 2.391, 1.618], ["Ru", 0.138, 8.715, 1.758], ["Ru", -0.094, 6.076, 1.877], ["Ru", -2.051, 12.392, 2.009], ["Ru", 6.056, 9.747, 2.141], ["Ru", 6.69, 2.613, 2.212], ["Ru", 3.866, 13.418, 2.348], ["Ru", 4.508, 6.296, 2.457], ["Ru", 4.291, 3.652, 2.6], ["Ru", 2.327, 9.973, 2.758], ["Ru", 2.111, 7.326, 2.868], ["Ru", 2.753, 0.195, 2.988], ["Ru", -0.083, 10.996, 3.08], ["Ru", 0.555, 3.876, 3.174], ["Ru", 0.34, 1.233, 3.339], ["Ru", 6.689, 7.543, 3.469], ["Ru", 6.471, 4.899, 3.519], ["Ru", 4.529, 11.221, 3.725], ["Ru", 4.29, 8.582, 3.807], ["Ru", 4.943, 1.451, 3.936], ["Ru", 2.118, 12.258, 4.081], ["Ru", 2.749, 5.132, 4.188], ["Ru", 2.529, 2.487, 4.248], ["Ru", 0.561, 8.796, 4.389], ["Ru", 0.338, 6.165, 4.547], ["Ru", -1.61, 12.466, 4.666], ["Ru", -1.834, 9.818, 4.844], ["Ru", 7.119, 2.698, 4.888], ["Ru", 6.905, 0.057, 4.997], ["Ru", 4.922, 6.386, 5.075], ["Ru", 4.739, 3.737, 5.299], ["Ru", 2.756, 10.04, 5.431], ["Ru", 2.542, 7.422, 5.52], ["Ru", 3.177, 0.275, 5.635], ["Ru", 0.345, 11.092, 5.702], ["Ru", 1.008, 3.961, 5.782], ["Ru", 0.817, 1.319, 5.966], ["Ru", 6.912, 4.986, 6.113], ["Ru", -1.191, 7.636, 6.202], ["Ru", 5.01, 11.325, 6.352], ["Ru", 4.715, 8.688, 6.478], ["Ru", 5.369, 1.511, 6.639], ["Ru", 2.613, 12.359, 6.747], ["Ru", 2.988, 2.594, 6.844], ["Ru", 3.158, 5.176, 6.902], ["Ru", 0.896, 8.882, 6.991], ["Ru", 0.874, 6.268, 7.304], ["Ru", -1.076, 12.656, 7.405], ["Ru", 7.556, 2.831, 7.436], ["Ru", 7.393, 0.1, 7.551], ["Ru", 5.294, 6.399, 7.618], ["Ru", -1.436, 9.997, 7.652], ["Ru", 5.044, 3.771, 8.209], ["Ru", 0.946, 11.123, 8.213], ["Ru", 1.323, 3.84, 8.354], ["Ru", 3.649, 10.593, 8.509], ["Ru", 7.273, 5.216, 8.569], ["Ru", 4.287, 0.075, 8.975], ["Ru", 3.095, 6.873, 8.984], ["Ru", 5.178, 8.513, 9.002], ["Ru", -0.635, 7.735, 9.058], ["Ru", 6.349, 1.653, 9.182], ["Ru", 2.944, 2.224, 9.292], ["Ru", 1.657, 9.004, 9.309], ["Ru", 0.572, 0.928, 9.476], ["Ru", -0.509, 12.252, 9.897], ["Ru", 0.946, 5.661, 9.982], ["Ru", 4.085, 12.734, 10.009], ["Ru", 5.394, 6.135, 10.094], ["Ru", 5.698, 10.7, 10.284], ["Ru", 3.282, 4.603, 10.309], ["Ru", 6.897, 3.876, 10.504], ["Ru", 1.948, 11.353, 10.514], ["Ru", 3.565, 9.227, 10.873], ["Ru", -0.256, 9.805, 10.909], ["Ru", 4.797, 2.51, 10.949], ["Ru", 1.068, 3.104, 10.954], ["Ru", 2.542, 0.913, 11.381], ["Ru", 1.242, 7.712, 11.396], ["Ru", 5.93, 8.331, 11.475], ["Ru", 7.205, 1.571, 11.56], ["Ru", -2.224, 12.922, 11.774], ["Ru", -0.875, 6.206, 11.805], ["Ru", 4.994, 0.082, 11.925], ["Ru", 3.682, 6.807, 11.955], ["Ru", 5.193, 4.694, 12.272], ["Ru", 3.937, 11.411, 12.273], ["Ru", 0.179, 12.036, 12.46], ["Ru", 1.499, 5.343, 12.471], ["Ru", 3.014, 3.225, 12.766], ["Ru", 1.716, 9.949, 12.767], ["Ru", -1.995, 10.567, 12.903], ["Ru", -0.698, 3.842, 12.951], ["Ru", -0.465, 8.455, 13.209], ["Ru", 0.843, 1.724, 13.249], ["Ru", 4.129, 9.062, 13.394], ["Ru", 5.417, 2.335, 13.452], ["Ru", 5.657, 6.961, 13.721], ["Ru", 6.941, 0.233, 13.745], ["Ru", 3.234, 0.852, 13.9], ["Ru", 1.938, 7.579, 13.905], ["Ru", 2.157, 12.181, 14.182], ["Ru", 3.451, 5.454, 14.219], ["Ru", -0.258, 6.077, 14.359], ["Ru", -1.573, 12.798, 14.368], ["Ru", -0.037, 10.689, 14.683], ["Ru", 1.277, 3.948, 14.708], ["Ru", 4.569, 11.305, 14.834], ["Ru", 5.857, 4.584, 14.849], ["Ru", 6.098, 9.182, 15.164], ["Ru", 7.39, 2.458, 15.176]], "upper_crystal": {"fills_the_heights_above_A": 15.25, "vectors_A": [[1.3001, -6.7228, 0.0], [8.3278, 0.0, 0.0], [-2.1958, -1.496, 0.4803]], "atoms_A": [["Ru", 2.373, 9.805, 15.33], ["Ru", 1.722, 9.942, 12.768]]}}, "run_times": ["r²SCAN relaxation of the bulk, in our DFT code (2 atoms): 11 s on 16 vCPUs (AMD EPYC).", "r²SCAN relaxation of the two strained crystals, in our DFT code (2 atoms): 23 s on one H100.", "search for the boundary's low forms, on the learned potentials NEP89, PET-MAD-XS and PET-MAD, 3 runs: 2,210 to 2,300 s each on 32 vCPUs (AMD EPYC, Intel Xeon).", "r²SCAN relaxation of a form of the boundary, in our DFT code, 5 runs (248 to 250 atoms): 18 to 22 s each on one H100.", "r²SCAN single points of the grains' perfect crystals, in our DFT code, 2 runs (2 atoms): 7 to 22 s each on one H100.", "r²SCAN single point of the bicrystal, in our DFT code, 2 runs (248 atoms): 116 to 118 s each on one H100.", "PBEsol relaxation of the bulk, in our DFT code (2 atoms): 8 s on 16 vCPUs (AMD EPYC).", "PBEsol single point of the bicrystal, in our DFT code (248 atoms): 69 s on one H100.", "PBEsol single points of the grains' perfect crystals, in our DFT code (2 atoms): 13 s on one H100.", "RPBE relaxation of the bulk, in our DFT code (2 atoms): 9 s on 16 vCPUs (AMD EPYC).", "RPBE single point of the bicrystal, in our DFT code (248 atoms): 77 s on one H100.", "RPBE single points of the grains' perfect crystals, in our DFT code (2 atoms): 14 s on one H100.", "r²SCAN transmission in our DFT code, 2 runs (372 atoms): 359 s each on one H100.", "PBEsol transmission in our DFT code (372 atoms): 312 s on one H100.", "LAK transmission in our DFT code (372 atoms): 721 s on one H100."]}